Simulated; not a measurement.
{"material": "amorphous Al₃₁Ge₃₁Ti₃₁Si₇ oxide", "family": "optical oxide films and glasses", "design": {"base": "Ti", "second": "Si", "second_percent": 7, "third": "Ge", "third_percent": 31, "fourth": "Al", "fourth_percent": 31}, "nominal_atomic_percent": {"Al": 10.9, "Ge": 10.9, "O": 64.85, "Si": 2.46, "Ti": 10.9}, "method": "The learned potential PET-MAD-S 1.6 cooled 6 melts of about 100 atoms (starting temperature 3400 to 3800 K) at 74 to 83 K/ps, with its pressure corrected to DFT's, to 45% of their starting temperature, and then to 300 K in a few ps. r²SCAN+rVV10 then relaxed each glass's atoms and volume at 0 K. Springs kept the hot anions from pairing. So fast a quench leaves more disorder than a real glass has, and the composition may really crystallise or unmix. VASP then calculated the cells in r²SCAN+rVV10 at one k-point, without spin. A cell counts as relaxed if no force is over 0.15 eV/Å. A learned potential proposes how the ions follow a strain or a field, and directions in which it slides are pinned. That can leave one cell's modulus a fifth too high. The moduli are Voigt's averages, an upper bound. Neighbours are counted within 1.32 times the cation's usual distance to its three nearest anions, and their means are over the cations. The mean bond length averages each kind of bond's median. The formation energy is from the elements' crystals and molecules, whose runs had their own cutoff and k-meshes, with no correction. The electrons' responses are plain r²SCAN's. The spectrum is of independent electrons on a finer mesh, with the empty bands raised by HSE06's shift. Tauc's line is fitted where α is 30,000 to 200,000 per cm, and no gap is given where it ends well below the cells' lowest transitions. The index is at 633 nm, from ε∞ in a finite field, with that spectrum's dispersion.", "check_against_measurements": {"summary": "Against measurements on dense films and bulk glasses of oxides and oxynitrides, this method's mean error, and its root-mean-square error in a change, were: density 1% low and 5% (45 cases); Young's modulus 18% low and 21% (29 cases); index 1% high and 3% (34 cases); dielectric constant κ 3% low and 37% (76 cases); Tauc gap 13% low and 23% (31 cases, and 1 with no value). Over amorphous materials of all sorts, they were 1% high and 2% for 50 bond lengths, and 1% high and 13% for 53 coordination numbers. No formation energy or thermal conductivity was compared.", "properties": {"density": {"bar": "met", "least_change_taken_as_resolved": "12%"}, "Young's modulus": {"bar": "missed, with an error in a change of 21% (23% among films), against a bar of 11% and 64% for predicting no change", "least_change_taken_as_resolved": "26%"}, "refractive index": {"bar": "missed, with an error in a change of 4.1% among films, against a bar of 3.5% and 19% for predicting no change", "least_change_taken_as_resolved": "7%"}, "dielectric constant κ": {"bar": "missed, with an error in a change of 37% (45% among films), against a bar of 15% and 90% for predicting no change", "least_change_taken_as_resolved": "57%"}, "Tauc gap": {"bar": "missed, with an error in a change of 23%, against a bar of 9% and 39% for predicting no change", "least_change_taken_as_resolved": "26%"}, "mean bond length": {"bar": "missed, with an error in a change of 2.7% among films, against a bar of 2% and 22% for predicting no change", "least_change_taken_as_resolved": "4%"}, "mean coordination number": {"bar": "missed, with an error in a change of 13% (15% among films), against a bar of 10% and 69% for predicting no change", "least_change_taken_as_resolved": "17%"}}}, "density_g_per_cm3": {"mean": 3.68, "standard_error": 0.042, "cells": 6}, "youngs_modulus_gpa": {"mean": 99.868, "standard_error": 2.575, "cells": 6}, "refractive_index": {"mean": 1.88, "standard_error": 0.01, "cells": 4}, "static_dielectric_constant": {"mean": 10.975, "standard_error": 0.511, "cells": 4}, "tauc_gap_ev": {"mean": 4.417, "standard_error": 0.054, "cells": 4}, "mean_coordination": {"mean": 4.637, "standard_error": 0.023, "cells": 6}, "mean_bond_length_angstrom": {"mean": 1.825, "standard_error": 0.001, "cells": 6}, "formation_energy_ev_per_atom": {"mean": -2.713, "standard_error": 0.008, "cells": 6}, "reuss_lower_bound_on_youngs_modulus_gpa": 90.295, "neighbours": {"Al": {"O": {"number": 4.515, "median_distance_angstrom": 1.802}}, "Ge": {"O": {"number": 4.227, "median_distance_angstrom": 1.767}}, "O": {"Al": {"number": 0.762, "median_distance_angstrom": 1.802}, "Ge": {"number": 0.714, "median_distance_angstrom": 1.767}, "Si": {"number": 0.146, "median_distance_angstrom": 1.627}, "Ti": {"number": 0.893, "median_distance_angstrom": 1.922}}, "Si": {"O": {"number": 4.071, "median_distance_angstrom": 1.627}}, "Ti": {"O": {"number": 5.288, "median_distance_angstrom": 1.922}}}, "spectrum": {"note": "Near and below the gap it includes the defect states that so fast a quench leaves.", "photon_energy_ev": [3.4, 3.9, 4.4, 4.9, 5.4, 5.9, 6.4, 6.9, 7.4], "epsilon_2": [0.0, 0.0, 0.025, 0.314, 1.138, 2.241, 2.804, 2.855, 2.909]}, "notes_on_the_results": {"remarks": ["HSE06's highest filled and lowest empty levels at Γ, which may be a defect's, lie 4.20, 4.43, 3.98, 4.10 eV apart in the cells. It puts the six levels on each side of the gap 1.30 eV further apart, on average, than r²SCAN does.", "Tauc's line is fitted to the cells' mean r²SCAN spectrum of independent electrons, raised by that much, where α is 30,000 to 200,000 cm⁻¹. α first reaches 10,000 cm⁻¹ at 4.65 eV and 100,000 cm⁻¹ at 5.25 eV.", "The cells' own indices are 1.875, 1.910, 1.862, 1.874, and those cells' mean density is 3.641 g/cm³."]}, "run_times": ["melt and quench on the learned potential PET-MAD-S 1.6 (with VASP's single points, to correct its pressure), 6 runs (97 to 102 atoms): 6,772 to 9,875 s each on 4 vCPUs (AMD EPYC).", "r²SCAN+rVV10 relaxation in VASP, 6 runs (97 to 102 atoms): 648 to 1,416 s each on 16 vCPUs (AMD EPYC).", "r²SCAN response to a field in VASP, 4 runs (97 to 102 atoms): 1,220 to 1,707 s each on 16 vCPUs (AMD EPYC, Intel Xeon).", "r²SCAN response to a field in VASP (again, by damped steps, as the Born charges had missed their sum rule) (97 atoms): 2,744 s on 16 vCPUs (AMD EPYC).", "r²SCAN+rVV10 force constants in VASP, 4 runs (97 to 102 atoms): 844 to 1,589 s each on 16 vCPUs (AMD EPYC, Intel Xeon).", "r²SCAN+rVV10 elastic constants in VASP, 6 runs (97 to 102 atoms): 1,423 to 2,000 s each on 16 vCPUs (AMD EPYC, Intel Xeon).", "HSE06 levels in VASP, 4 runs (97 to 102 atoms): 228 to 266 s each on 16 vCPUs (AMD EPYC, Intel Xeon).", "r²SCAN optical spectrum in VASP, 4 runs (97 to 102 atoms): 662 to 1,102 s each on 16 vCPUs (AMD EPYC)."]}